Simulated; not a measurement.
{"formula": "Y2SbO2", "space_group": "I4/mmm", "property": "electric field gradients and quadrupole couplings", "method": {"name": "r²SCAN", "program": "dft", "known_error": "In our tests on 74 crystals, 83 quadrupole couplings of various elements lay typically 10% from the measured ones, and within 25% four times in five, though small ones can be far off."}, "notes": ["The gradients are for atoms at rest. Vzz is the tensor's principal value of largest size. A coupling is the size of eQVzz/h, for the isotope's tabulated quadrupole moment Q (Stone, IAEA, INDC(NDS)-0833, 2021).", "Spin–orbit coupling is left out, which can move the gradients at and beside Sb. In our tests it moved some heavy elements' by next to nothing, and Bi's in Bi₂Se₃ by over half."], "caution": "Some of these results are doubtful; see the notes after them.", "structure": {"cell": {"a": 3.841, "c": 13.294}, "sites": [["Y", "4e", 0, 0, 0.3336], ["Sb", "2a", 0, 0, 0], ["O", "4d", 0, 0.5, 0.25]], "relaxed_in": "r²SCAN", "starting_structure": "a calculated one from the Alexandria database"}, "values": {"sites": {"Y": {"Vzz_1e21_V_per_m2": 5.32, "asymmetry": 0.0}, "Sb": {"Vzz_1e21_V_per_m2": -37.4, "asymmetry": 0.0, "Vzz_axis": "along c", "isotope": "121Sb", "quadrupole_coupling_size_MHz": 491, "highest_NQR_line_MHz": 147}, "O": {"Vzz_1e21_V_per_m2": 1.24, "asymmetry": 0.0, "isotope": "17O", "quadrupole_coupling_size_MHz": 0.77, "highest_NQR_line_MHz": 0.231}}}, "ground_state": {"method": "r²SCAN", "program": "dft", "energy_above_hull_meV_per_atom": 0, "magnetic_order": "none"}, "notes_on_the_results": {"notes": ["By Löwdin's projections, Sb's p orbital along the axis of Vzz holds 1.50 electrons, and the two across it 1.18 each on average. These counts move charge from anions to cations, so they compare only between sites with like neighbours, and to about 0.03 electron. In our tests such counts followed large changes of a gradient, but not always those of about 10%.", "At Y and O, a coarser mesh of k-points may change the gradient by up to a quarter, or by 0.04 × 10²¹ V/m² where it is small."]}, "run_times": {"this_property": ["r²SCAN single point with electric field gradients, 2 runs (5 atoms): 15 s (1,944 k-points) and 25 s (3,969 k-points) on 4 vCPUs (AMD EPYC).", "r²SCAN single point (5 atoms, 972 k-points): 10 s on 4 vCPUs (AMD EPYC).", "Together these used 3.3 vCPU-minutes."]}}